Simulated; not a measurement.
{"formula": "FeV(PO4)2F2", "space_group": "P-1", "property": "orbital make-up of the electronic states", "method": {"name": "r²SCAN+U (U = 2.5 eV on Fe and 1 eV on V), with Löwdin's projections of the states", "program": "our DFT code", "known_error": "In our tests on eleven compounds of Cr to Ni, VASP's U, which acts on other orbitals than our DFT code's, gave the d states 1 to 9 points more of the valence edge, in one made the lowest empty state another band's, and moved the d states' centre up by up to 0.4 eV and the anion's p down by up to 0.6 in the five where those were compared, while another choice of orbitals often changes a share by 10 to 60% of itself."}, "notes": ["Our DFT code projects the states on free atoms' orbitals, made orthogonal by Löwdin's method, and our own script averages over energy, so counts and shares are approximate.", "A shell's centre is the mean energy of the middle 80% of its filled states, over all its element's atoms, and its marks are the means around their 10% and 90% points. Its count includes its share of the bonds, so a formally empty shell has one too.", "What a shell has below the lowest energy that is counted, as in the 2s bands of N, O and F, is left out, so its count can be short.", "Energies are from the valence-band top, and states are counted down to −12 eV. A shell may have gaps between its marks, so its centre is a mean and needn't be a level. Weight in a distant band can pull a mark far out, and the centre too.", "The U lowers the filled states of the shell that it acts on and raises the empty ones, so these figures depend on its size.", "The shares of the highest filled and the lowest empty state are means over any states that are degenerate with them. Those within 0.3 eV can differ, since a flatter band nearby can outweigh that state.", "The rest of the states lies in shells that aren't named, such as most elements' outer s, or in no orbital, as between the atoms. Most metals' empty p shells aren't projected on, so their neighbours' counts and shares take in part of that weight.", "The remaining notes are on the crystal's structure and ground state.", "In our tests on oxides, the gap in r²SCAN with a U missed measured ones by 0.5 eV on average, and was about as often too wide as too narrow.", "r²SCAN+U can choose the wrong magnetic order, or give one to a crystal that really has none."], "caution": "The crystal's structure or ground state is in some doubt; see the notes after the results.", "values": {"filled_shells": {"Fe 3d": {"electrons_per_atom": 5.6, "centre_eV": -5.87, "lower_mark_eV": -7.6, "upper_mark_eV": -2.1}, "V 3d": {"electrons_per_atom": 2.8, "centre_eV": -4.58, "lower_mark_eV": -7.7, "upper_mark_eV": -1.2}, "P 3p": {"electrons_per_atom": 1.0, "centre_eV": -5.14, "lower_mark_eV": -7.0, "upper_mark_eV": -2.2}, "O 2p": {"electrons_per_atom": 5.0, "centre_eV": -2.96, "lower_mark_eV": -6.8, "upper_mark_eV": -0.6}, "F 2p": {"electrons_per_atom": 5.5, "centre_eV": -4.08, "lower_mark_eV": -6.1, "upper_mark_eV": -2.2}}, "shares_within_0.3_eV_of_the_valence_band_top_percent": {"O 2p": 83, "Fe 3d": 10, "V 3d": 2, "P 3p": 1, "F 2p": 1, "the rest": 3}, "shares_within_0.3_eV_of_the_conduction_band_bottom_percent": {"V 3d": 71, "O 2p": 18, "F 2p": 5, "Fe 3d": 1, "P 3p": 1, "the rest": 3}, "shares_of_the_highest_filled_state_percent": {"O 2p": 85, "Fe 3d": 10, "V 3d": 2, "F 2p": 1, "P 3p": 1, "the rest": 2}, "shares_of_the_lowest_empty_state_percent": {"V 3d": 74, "O 2p": 18, "P 3p": 3, "F 2p": 2, "the rest": 3}}, "structure": {"cell": {"a": 5.028, "b": 5.189, "c": 7.253, "alpha": 109.95, "beta": 107.28, "gamma": 93.64}, "sites": [["Fe", "1a", 0, 0, 0], ["V", "1h", 0.5, 0.5, 0.5], ["P", "2i", 0.0827, 0.3745, 0.746], ["O", "2i", 0.1458, 0.1431, 0.824], ["O", "2i", 0.1624, 0.664, 0.9136], ["O", "2i", 0.2389, 0.6834, 0.3847], ["O", "2i", 0.2453, 0.3637, 0.5914], ["F", "2i", 0.3639, 0.1929, 0.2497]], "relaxed_in": "r²SCAN+U (U = 2.5 eV on Fe and 1 eV on V)", "starting_structure": "a calculated one from the Materials Project"}, "ground_state": {"method": "r²SCAN+U", "program": "our DFT code", "energy_above_hull_meV_per_atom": 46, "magnetic_order": "antiferromagnetic"}, "notes_on_the_results": {"notes": ["The remaining notes are on the crystal's structure and ground state.", "Started from a learned potential's guess instead, DFT relaxes the crystal into another form, with space group P-1 and 11.62 Å³ per atom, which is 5 meV per atom lower."]}, "run_times": {"this_property": ["Our DFT code, r²SCAN+U single point with density of states (28 atoms, 4×4×4 k-mesh, 648-point k-mesh for the density of states, spin-polarised): 1.9 min on 16 vCPUs (AMD EPYC)."]}}